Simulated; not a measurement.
{"formula": "K3InNp2O9", "space_group": "P-3m1", "property": "electric field gradients and quadrupole couplings", "method": {"name": "r²SCAN+U (U = 1 eV on Np)", "program": "dft", "known_error": "In our tests on 74 crystals, none a known magnet or with a U, 83 quadrupole couplings lay typically 10% from the measured ones, but small ones can be far off, and in four salts with nearly degenerate d orbitals Fe's Mössbauer splittings were mostly 1.6 to 3 times too large."}, "notes": ["The gradients are for atoms at rest. Vzz is the tensor's principal value of largest size. A coupling is the size of eQVzz/h, for the isotope's tabulated quadrupole moment Q (Stone, IAEA, INDC(NDS)-0833, 2021). A site's number counts its element's sites in the structure's order.", "Spin–orbit coupling is left out, which can move the gradients at and beside In and Np. In our tests it moved some heavy elements' by next to nothing, and Bi's in Bi₂Se₃ by over half.", "The gradients are those of the magnetic state, whose order, uneven filling of the orbitals or slight distortion can give a site a gradient or an asymmetry that the structure's symmetry forbids. Where it makes a site's atoms differ, the largest is given. An NQR line leaves out the hyperfine field of that order, which would split it.", "The remaining notes are on the crystal's structure and ground state.", "The ground state's moments on neptunium are the spins alone, without the orbital moments that spin–orbit coupling brings. The real moments on neptunium, and their order, may be quite different, or they may vanish.", "With spin–orbit coupling a gap in r²SCAN+U is usually too narrow, so it needn't be nearer the real one than the gap without.", "r²SCAN+U can choose the wrong magnetic order, or give one to a crystal that really has none."], "caution": "The crystal's structure or ground state is in some doubt; see the notes after the results.", "structure": {"cell": {"a": 5.935, "c": 7.291}, "sites": [["K", "1a", 0, 0, 0], ["K", "2d", "1/3", "2/3", 0.3405], ["In", "1b", 0, 0, 0.5], ["Np", "2d", "1/3", "2/3", 0.8278], ["O", "3e", 0.5, 0, 0], ["O", "6i", 0.1716, 0.8284, 0.6728]], "relaxed_in": "r²SCAN+U (U = 1 eV on Np)", "starting_structure": "a calculated one from the Alexandria database"}, "values": {"sites": {"K1": {"Vzz_1e21_V_per_m2": -0.33, "asymmetry": 0.0, "isotope": "39K", "quadrupole_coupling_size_MHz": 0.479, "highest_NQR_line_MHz": 0.239}, "K2": {"Vzz_1e21_V_per_m2": 0.179, "asymmetry": 0.0, "isotope": "39K", "quadrupole_coupling_size_MHz": 0.262, "highest_NQR_line_MHz": 0.131}, "In": {"Vzz_1e21_V_per_m2": 0.086, "asymmetry": 0.0, "Vzz_axis": "along c", "isotope": "115In", "quadrupole_coupling_size_MHz": 1.6, "highest_NQR_line_MHz": 0.267}, "Np": {"Vzz_1e21_V_per_m2": null}, "O1": {"Vzz_1e21_V_per_m2": 5.07, "asymmetry": 0.02, "isotope": "17O", "quadrupole_coupling_size_MHz": 3.14, "highest_NQR_line_MHz": 0.942}, "O2": {"Vzz_1e21_V_per_m2": 5.63, "asymmetry": 0.01, "isotope": "17O", "quadrupole_coupling_size_MHz": 3.49, "highest_NQR_line_MHz": 1.05}}}, "ground_state": {"method": "r²SCAN+U", "program": "dft", "energy_above_hull_meV_per_atom": 22, "magnetic_order": "antiferromagnetic"}, "notes_on_the_results": {"notes": ["In 10²¹ V/m², Vzz comes out as +2.81 (asymmetry 0.00) at Np. That isn't given as a value, since the f shell may be partly filled, and this calculation can't be relied on for which of its orbitals are filled.", "By Löwdin's projections, In's p orbital along the axis of Vzz holds 0.42 electrons, and the two across it 0.42 each on average. These counts move charge from anions to cations, so they compare only between sites with like neighbours, and to about 0.03 electron. In our tests an imbalance of under 0.2 electron followed the gradient poorly.", "The remaining notes are on the crystal's structure and ground state.", "The electrons with a U may settle in several states, and this is the lowest that a search found in this cell."]}, "run_times": {"this_property": ["r²SCAN+U single point with electric field gradients (15 atoms, 240 k-points, spin-polarised): 37 s on 16 vCPUs (Intel Xeon).", "r²SCAN+U single point (15 atoms, 240 k-points, spin-polarised): 28 s on 16 vCPUs (Intel Xeon).", "Together these used 17 vCPU-minutes."]}}